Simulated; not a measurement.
{"formula": "Y2Mo4O15", "space_group": "P2_1/c", "property": "a calculation that gave no result", "of": {"calculation": "a search for hops in a learned potential", "settings": {"ion": "O", "by": "vacancy"}}, "method": {"name": "a search for hops in a learned potential, for the crystal as relaxed in r²SCAN", "program": "UPET 0.3.1, and the DFT code"}, "notes": ["The remaining notes are on the crystal's structure and ground state.", "In a wide-gap oxide of Ti, V, Nb, Ta, Mo or W, the gap in r²SCAN is typically 0 to 15% below the measured edge of absorption, by our tests."], "structure": {"cell": {"a": 6.818, "b": 9.605, "c": 10.587, "beta": 105.27}, "sites": [["Y", "4e", 0.2892, 0.0231, 0.7246], ["Mo", "4e", 0.1196, 0.0962, 0.1551], ["Mo", "4e", 0.4195, 0.7435, 0.9893], ["O", "2a", 0, 0, 0], ["O", "4e", 0.0523, 0.0292, 0.2914], ["O", "4e", 0.1108, 0.2227, 0.6461], ["O", "4e", 0.2557, 0.6352, 0.3843], ["O", "4e", 0.2814, 0.6529, 0.0821], ["O", "4e", 0.3767, 0.0567, 0.1812], ["O", "4e", 0.3802, 0.168, 0.9006], ["O", "4e", 0.4791, 0.1266, 0.6039]], "relaxed_in": "r²SCAN", "starting_structure": "a measured one from the Crystallography Open Database"}, "ground_state": {"method": "r²SCAN", "program": "dft", "energy_above_hull_meV_per_atom": 0, "magnetic_order": "none"}, "notes_on_the_results": {"notes": ["No barrier is given for O by vacancies, since the search in the learned potential failed to reach the saddle of a hop that may decide the barrier, and a second search, in PET-OMat, gave no sound path either. So DFT had no sound path to calculate. The search ran in the learned potential PET-MAD, in a supercell of 84 atoms that repeats every 11.0 Å, with the crystal's lattice held. The vacancy and its saddles were then relaxed again in a cell of 252 atoms (14.3 Å), whose energies are given. The potential has no notion of charge. The vacancy is lowest at O7 (1 atom of Mo has moved 1.6 Å). It is 0.45 eV higher at O8 (1 atom of Mo has moved 1.3 Å), 0.58 eV higher at O4 (1 atom of Mo has moved 1.7 Å), 0.62 eV higher at O5 (1 atom of Mo has moved 1.0 Å) and 0.78 eV higher at O6. A plain vacancy at O2 or O3 isn't stable. Energies are counted from the vacancy's lowest form. The vacancy's lowest hops are one from O7 to O5, of 2.85 Å, with its saddle at 1.46 eV (2.21 in the smaller cell); one from O8 to O6, in which 2 atoms move, but not in step, by 2.82 and 2.75 Å, at 1.58 eV (1.94 in the smaller cell); one from O8 to O6, of 2.84 Å, at 1.58 eV (2.15 in the smaller cell); one from O7 to O8, in which 2 atoms move, but not in step, by 2.88 and 2.82 Å, at 1.60 eV; one from O4 to O6, of 2.87 Å, at 1.98 eV. Of 36 candidate hops, 19 were followed to a saddle. As the potential relaxes them, without DFT, the hops that it followed to a saddle cross the crystal along b at 1.58 eV, which fails a check and may be far off. That figure doesn't count as a value. Halfway along, and roughly relaxed by the potential in the smaller cell, 2 hops whose saddles weren't reached lie at 1.22 eV and 1.49 eV. The search broke down there, so that is no result. The search was then repeated with PET-OMat as the potential. As the potential relaxes them, without DFT, the hops that it followed to a saddle cross the crystal along [201] at 1.45 eV, which fails a check and may be far off. That figure doesn't count as a value. Halfway along, and roughly relaxed by the potential in the smaller cell, 2 hops whose saddles weren't reached lie at 0.84 eV and 1.29 eV. The search broke down there, so that is no result. Every barrier, place, length and energy here, but the perfect crystal's, comes from structures that the learned potential relaxed and DFT didn't. Fixed settings of the search for hops, unless a run says otherwise: BFGS relaxes the defect's forms to 0.015 eV/Å or for 150 steps, whichever comes first. Each hop is first relaxed halfway along, in up to 5 of the roomiest ways past the atoms in between. Only hops that may bear on a barrier, and a few more, get a band, by one of those ways. Another way gets one only if its middle lies below that band's top, so a lower way can be missed. A band starts with 5 to 9 images between its ends, and has springs of 1 eV/Å² and the improved tangent. FIRE moves it to 0.3 eV/Å or for 25 steps, and then, with its top image climbing and looser limits for the others, to 0.04 eV/Å or for 80 steps. A band that passes a resting place is split there. A top image that hasn't settled is then moved on its own, by BFGS. A hop is given up if its ends relax to other places, if over 0.12 eV/Å is left on its top image, or if an atom jumps over 2.2 Å between images. In a larger cell BFGS relaxes each form and saddle to 0.01 eV/Å or for 110 steps, with a saddle kept from moving along its unstable mode, or along its band if none is found. It counts as lost there if its fastest atom's distance to one of its 4 nearest neighbours changes by over 0.3 Å. Any band still running 120 minutes into the search is stopped, and so is any relaxation at 180 minutes. Fixed settings of the denser bands in PET-MAD: up to 12 hops that still have no saddle, and may decide the easiest path or the barrier that was asked for, get such bands from two starts, and keep the lower. Those have 7 to 35 images between their ends, whatever number the run has set, and springs of 5 eV/Å². FIRE moves them whole for up to 250 steps, and only then do their top images climb, by BFGS. They are given up 220 minutes into the search, and in this potential the search's other two limits on time are 180 minutes longer than usual. Within one search, any second potential only recalculates the energies, with no atom moved, and its figures aren't given here."]}, "run_times": {"this_calculation": ["The learned potential PET-MAD, relaxations and nudged elastic bands for a vacancy's hops, then single points of the smaller cell in PET-OMat (83 atoms, at least 19 paths, minima and saddles relaxed again with 251 atoms): 4.5 h on 16 vCPUs (AMD EPYC).", "The learned potential PET-OMat, relaxations and nudged elastic bands for a vacancy's hops, then single points of the smaller cell in PET-MAD (83 atoms, at least 18 paths, minima and saddles relaxed again with 251 atoms): 3.0 h on 16 vCPUs (AMD EPYC).", "Together these used 119 vCPU-hours."]}}